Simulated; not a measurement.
{"material": "amorphous TeO₂", "defect": "Ti in place of Te", "method": "These results are calculated by density functional theory, in the hybrid HSE06 unless a key names another functional. The film is modelled by 6 periodic cells, with no surface, which were chosen from 8 for a low energy and a wide gap. First the learned potential PET-MAD-S 1.6 quenched them from the melt at about 50 K/ps, with springs to keep hot anions from pairing. r²SCAN then aged each by keeping whichever of over 100 local disturbances lowered it, and r²SCAN+rVV10 relaxed it to zero stress. Plain r²SCAN then relaxed its atoms once more. Each site is a random Te atom of a cell. The film only relaxes about the defect, and isn't melted or annealed with it, so an impurity that was there during growth may be bonded otherwise. Our plane-wave PAW DFT code relaxed each charge at fixed volume and spin, first in r²SCAN (500 eV) from distorted starts and from the neighbouring charges' structures, and then in HSE06 (450 eV) from the best of those, at Γ. Spin–orbit coupling and zero-point motion are left out. Charged cells have Kumagai and Oba's correction, and vertical levels that of Gake et al., both in our own code, with the film's dielectric constants from perturbation theory in r²SCAN, at Γ in one to three of its cells.", "known_error": "In our tests, mostly on vacancies, H and main-group guests in oxides and nitrides, a site's thermodynamic level in HSE06 moved by 0.05 eV in VASP at the same structures (root mean square), by 0.2 in a cell four times as large, and by 0.2 with 60% more starts, which moved a mean of six sites by 0.1. Most hardly moved, and a few by 1 eV or more. Those starts moved HSE06's vertical levels by 0.4 eV, and formation energies in both HSE06 and r²SCAN by 0.2, apart from two sites in Si₃N₄. Where we compared them, HSE06's gaps of such cells lay from about 1.5 eV under measured ones (SiO₂ and AlN) to about 1 over (Nb₂O₅), so whether a level near an edge is in a real film's gap isn't settled.", "check_against_measurements": "In HSE06, eleven vertical levels in amorphous oxides were 0.9 eV from measured absorption, photoemission and detrapping energies (root mean square), which misses our bar of 0.6, though an absorption also has the attraction that these leave out. The error in a change was 1.2 eV, against 2.1 for predicting none. HSE06's thermodynamic levels in two silicate glasses failed against redox potentials in melts: under 80% of pairs were in order, and changes were worse than predicting none. A melt compensates each charge and these cells don't, and the errors follow the defect's charge, by about 1 eV for each unit.", "definitions": "A level is the Fermi level at which two relaxed charges are equal in energy, whatever barrier lies between them. A vertical level keeps the atoms of its first charge, and has no attraction between electron and hole. Each method's edges are its own highest filled and lowest empty levels of the same cell with nothing added. They can be tail states, and they and the film's own traps can lie on the miscoordinated atoms that a fast quench leaves. U is the level at which a charge gains an electron less that at which it loses one. It is given only at sites where every carrier is on or beside the defect, and the spin on the Ti changes in both steps with no bond between anions made or broken, so its mean needn't be the difference of the mean levels. A carrier counts as spread if under about half of it lies in a sphere of 15 atoms' volume. So small a cell can't hold a shallow, hydrogen-like state. A state with no unpaired electron is spin-restricted. Each method has its own state of each charge, which is the lowest that it found, except that one with a spread carrier has to be 0.7 eV lower to count, and one with a carrier trapped elsewhere 0.5 eV. Charges that weren't tried can be lower, as the film itself can trap further carriers. A bond is any contact within 0.45 Å of the covalent radii's sum that no third atom bridges at over 80°. Formation energies have the Fermi level at the method's own valence edge, and exchange atoms with ω-Ti and trigonal Te. They leave out what the glass itself gained, where undoing the defect shows a gain. If the Ti held all the change, its formal valence would be the charge plus 4. An atom's spin or share is that in its Voronoi cell.", "charges_tried": ["+1", "0", "−1", "−2"], "site": "4 of 6", "place_angstrom": [6.55, 11.16, 3.78], "bonds_of_the_Te_that_was_there_in_r2scan": "O at 1.85, O at 1.91, O at 2.12, O at 2.23 Å", "the_host_cells_atoms_by_number_of_bonds_in_r2scan": {"O": {"1": 3, "2": 59, "3": 6}, "Te": {"3": 8, "4": 15, "5": 11}}, "structure_before_relaxing_made_from_the_r2scan_host": {"lattice_angstrom": [[12.537, -0.058, 0.458], [-0.056, 11.544, 0.26], [0.458, 0.265, 11.559]], "positions_angstrom": {"O1": [10.78, 6.25, 7.0], "O2": [3.38, 7.62, 10.24], "O3": [12.35, 3.47, 6.59], "O4": [8.45, 5.75, 5.36], "O5": [10.99, 3.39, 11.59], "O6": [0.16, 9.71, 6.45], "O7": [2.92, 10.2, 11.82], "O8": [7.01, 1.0, 10.24], "O9": [11.35, 1.76, 4.79], "O10": [3.28, 4.28, 3.96], "O11": [6.28, 2.68, 6.14], "O12": [9.64, 2.76, 2.69], "O13": [7.9, 2.53, 0.79], "O14": [8.27, 0.73, 6.98], "O15": [9.73, 3.59, 6.33], "O16": [2.31, -0.44, 7.22], "O17": [4.28, 2.74, 9.45], "O18": [11.48, 2.67, 8.94], "O19": [4.43, 6.4, 12.42], "O20": [1.34, 10.95, 2.54], "O21": [1.52, 6.46, 3.62], "O22": [1.85, 5.16, 6.07], "O23": [5.46, 1.57, 0.75], "O24": [4.84, 11.61, 3.21], "O25": [7.72, 4.66, 2.72], "O26": [6.37, 2.29, 3.36], "O27": [4.58, 11.33, 9.63], "O28": [5.67, 8.5, 7.51], "O29": [2.14, 4.3, 10.76], "O30": [10.29, 7.3, 3.62], "O31": [10.35, 7.36, 0.86], "O32": [10.05, 8.6, 7.93], "O33": [11.82, 0.86, 2.49], "O34": [3.6, 8.21, 2.86], "O35": [6.98, 10.05, 10.44], "O36": [2.9, 8.18, 7.57], "O37": [4.67, 8.63, 0.32], "O38": [9.63, 0.25, 1.19], "O39": [6.56, 9.25, 3.88], "O40": [3.01, 2.3, 0.75], "O41": [5.58, 5.67, 7.06], "O42": [5.93, 11.35, 5.8], "O43": [8.91, 8.07, 10.22], "O44": [6.93, 10.94, 1.59], "O45": [7.34, 8.33, 0.96], "O46": [5.19, 3.94, 1.49], "O47": [10.16, 10.73, 6.66], "O48": [1.02, 9.2, 9.26], "O49": [8.82, 2.9, 9.76], "O50": [11.47, 10.47, 4.43], "O51": [7.74, 7.01, 8.02], "O52": [1.34, 2.24, 2.89], "O53": [12.22, 9.39, 1.2], "O54": [3.96, 9.32, 5.34], "O55": [3.1, 5.12, 8.42], "O56": [9.08, 9.53, 2.62], "O57": [1.91, 1.06, 9.57], "O58": [4.04, 6.66, 5.15], "O59": [2.25, 2.69, 7.28], "O60": [9.95, 11.22, 9.35], "O61": [6.67, 5.86, 0.29], "O62": [8.89, 8.91, 5.25], "O63": [5.78, 4.79, 4.5], "O64": [1.53, 4.6, 1.81], "O65": [11.48, 7.15, 9.66], "O66": [12.71, 0.88, 6.87], "O67": [0.73, 7.44, 10.99], "O68": [10.93, 4.95, 2.21], "Te69": [3.86, 4.52, 10.01], "Te70": [11.04, 2.03, 6.73], "Te71": [0.45, 0.61, 3.63], "Te72": [7.11, 2.78, 10.92], "Te73": [8.9, 10.4, 8.1], "Te74": [4.1, 9.6, 7.18], "Te75": [10.44, 2.04, 10.33], "Te76": [5.58, 5.74, 1.83], "Te77": [5.58, 11.17, 11.2], "Te78": [6.41, 1.03, 6.96], "Te79": [9.97, 0.86, 2.95], "Te80": [11.49, 6.75, 2.25], "Te81": [1.1, 4.16, 7.5], "Te82": [0.91, 10.87, 0.69], "Te83": [8.3, 8.12, 3.68], "Te84": [2.99, 7.88, 0.73], "Te85": [4.61, 2.18, 2.3], "Te86": [9.21, 4.03, 1.27], "Te87": [3.28, 1.3, 8.41], "Te88": [4.22, 4.83, 5.76], "Te89": [11.85, 8.58, 10.97], "Te90": [7.32, 3.64, 4.33], "Te91": [8.41, 10.08, 0.89], "Te92": [2.71, 7.94, 4.46], "Te93": [1.26, 2.94, 0.89], "Te94": [0.41, 11.0, 7.84], "Te95": [10.24, 5.22, 5.53], "Te96": [9.75, 6.88, 8.78], "Te97": [1.85, 7.46, 9.15], "Te98": [1.41, 4.57, 3.79], "Te99": [6.65, 7.13, 6.54], "Te100": [11.05, 9.24, 5.81], "Te101": [7.05, 8.03, 10.84], "Ti102": [6.55, 11.16, 3.78]}}, "gap_in_hse06_ev": 3.91, "gap_in_r2scan_ev": 3.1, "levels": [{"charges": "+1/0", "above_valence_edge_in_hse06_ev": 0.63, "below_conduction_edge_in_hse06_ev": 3.27, "above_valence_edge_in_r2scan_ev": 0.24, "notes_on_hse06": ["Here a carrier lies mainly on the film's atoms beyond the defect's first neighbours at charge +1, in a trap that the film has anyway or that the defect made."]}, {"charges": "0/−1", "above_valence_edge_in_hse06_ev": 2.97, "below_conduction_edge_in_hse06_ev": 0.94, "above_valence_edge_in_r2scan_ev": 2.15}, {"charges": "−1/−2", "above_valence_edge_in_hse06_ev": 2.08, "below_conduction_edge_in_hse06_ev": 1.82, "above_valence_edge_in_r2scan_ev": 1.92}, {"charges": "0/−2", "above_valence_edge_in_hse06_ev": 2.53, "below_conduction_edge_in_hse06_ev": 1.38, "above_valence_edge_in_r2scan_ev": 2.03}], "vertical_levels": [{"from_charge": "−1", "to_charge": "0", "above_valence_edge_in_hse06_ev": 1.52, "below_conduction_edge_in_hse06_ev": 2.38}, {"from_charge": "−2", "to_charge": "−1", "above_valence_edge_in_hse06_ev": 0.56, "below_conduction_edge_in_hse06_ev": 3.35}], "u_by_charge_in_hse06_ev": {"−1": -0.88}, "gained_by_the_glass_itself_in_hse06_ev": 0.01, "states_in_hse06": [{"charge": "+1", "unpaired_electrons": 1, "carriers": "some trapped elsewhere in the film", "lowest_of_the_charges_tried_at_fermi_levels": "below 0.63 eV", "formation_energy_in_r2scan_ev": -6.55, "correction_included_in_hse06_ev": 0.02, "bonds_of_the_added_Ti": "O at 1.77, O at 1.79, O at 1.87, O at 1.87 Å", "atoms_with_most_spin": [{"atom": "Te96", "spin": 0.33, "from_the_added_atom_angstrom": 7.6, "bonds": "O at 1.86, O at 1.92, O at 1.96, O at 2.02, O at 2.03 Å"}, {"atom": "O65", "spin": 0.15, "from_the_added_atom_angstrom": 8.1, "bonds": "Te at 1.92, Te at 2.07 Å"}, {"atom": "O43", "spin": 0.14, "from_the_added_atom_angstrom": 6.0, "bonds": "Te at 1.96, Te at 2.01 Å"}, {"atom": "O1", "spin": 0.14, "from_the_added_atom_angstrom": 7.6, "bonds": "Te at 1.90, Te at 2.02 Å"}], "other_minima": [{"uncorrected_energy_over_this_in_hse06_ev": 0.2, "unpaired_electrons": 1}, {"uncorrected_energy_over_this_in_hse06_ev": 0.86, "unpaired_electrons": 1, "carriers": "on or beside the defect"}], "unpaired_electrons_tried_in_either_method": [1], "starts": {"HSE06": 4, "r²SCAN": 18}, "largest_force_ev_per_angstrom": 0.029, "relaxed_positions_of_atoms_that_moved_over_0.15_angstrom": {"O1": [10.6, 6.07, 7.21], "O4": [8.36, 5.54, 5.41], "O6": [0.08, 9.69, 6.2], "O7": [3.02, 10.31, 11.62], "O8": [7.15, 1.12, 10.21], "O11": [6.07, 2.36, 6.0], "O14": [8.06, 0.67, 7.12], "O15": [9.79, 3.43, 6.22], "O16": [2.41, -0.84, 6.84], "O17": [3.95, 2.48, 9.59], "O19": [4.29, 6.45, 12.48], "O20": [1.34, 11.01, 2.33], "O21": [1.53, 6.56, 3.84], "O23": [5.32, 1.68, 0.54], "O24": [4.7, 11.72, 3.02], "O26": [6.29, 2.31, 3.17], "O27": [4.83, 11.53, 9.39], "O28": [5.72, 8.28, 7.73], "O29": [1.79, 4.57, 10.8], "O31": [10.39, 7.57, 0.93], "O36": [2.9, 7.87, 7.66], "O39": [6.46, 9.16, 3.65], "O40": [2.72, 2.69, 0.49], "O41": [5.64, 5.53, 7.1], "O42": [7.08, 11.67, 4.79], "O44": [7.05, 11.08, 1.63], "O48": [0.97, 8.98, 9.14], "O49": [8.83, 3.09, 9.73], "O50": [11.37, 10.55, 4.3], "O51": [7.85, 6.77, 8.09], "O53": [12.28, 9.67, 0.82], "O54": [4.22, 9.24, 5.62], "O55": [3.04, 4.83, 8.57], "O57": [1.9, 0.6, 9.07], "O61": [6.55, 6.03, 0.34], "O62": [8.67, 8.77, 5.27], "O64": [1.39, 4.78, 1.95], "O65": [11.41, 7.02, 9.74], "O66": [12.9, 0.82, 6.78], "Te69": [3.6, 4.24, 10.3], "Te70": [11.23, 1.99, 6.68], "Te71": [0.53, 0.66, 3.46], "Te72": [7.15, 2.92, 10.82], "Te74": [4.04, 9.35, 7.48], "Te77": [5.72, 11.35, 11.01], "Te78": [6.41, 0.59, 6.22], "Te82": [1.06, 11.05, 0.45], "Te83": [8.13, 8.09, 3.66], "Te87": [3.37, 1.28, 8.21], "Te92": [2.87, 7.98, 4.59], "Te93": [0.98, 3.22, 0.96], "Te94": [0.58, 10.89, 7.65], "Te97": [1.81, 7.28, 9.29], "Te98": [1.43, 4.7, 3.95], "Te99": [6.67, 7.03, 6.66], "Te100": [10.96, 9.33, 5.68], "Ti102": [6.25, 10.91, 3.3]}}, {"charge": "0", "unpaired_electrons": 0, "lowest_of_the_charges_tried_at_fermi_levels": "above 0.63 eV and below 2.53 eV", "formation_energy_in_r2scan_ev": -6.31, "bonds_of_the_added_Ti": "O at 1.77, O at 1.79, O at 1.86, O at 1.87 Å", "other_minima": [{"uncorrected_energy_over_this_in_hse06_ev": 0.12, "unpaired_electrons": 0}], "unpaired_electrons_tried_in_either_method": [0], "starts": {"HSE06": 3, "r²SCAN": 15}, "largest_force_ev_per_angstrom": 0.041, "relaxed_positions_of_atoms_that_moved_over_0.15_angstrom": {"O4": [8.38, 5.53, 5.32], "O6": [0.08, 9.67, 6.29], "O7": [2.98, 10.35, 11.69], "O11": [6.17, 2.42, 6.1], "O14": [8.1, 0.62, 7.19], "O16": [2.37, -0.72, 6.9], "O17": [3.99, 2.51, 9.59], "O21": [1.51, 6.56, 3.82], "O23": [5.32, 1.68, 0.62], "O24": [4.72, 11.75, 3.1], "O26": [6.27, 2.37, 3.25], "O27": [4.77, 11.47, 9.48], "O28": [5.69, 8.41, 7.64], "O29": [1.75, 4.54, 10.8], "O31": [10.39, 7.53, 0.9], "O36": [2.89, 7.96, 7.64], "O39": [6.49, 9.17, 3.71], "O40": [2.7, 2.68, 0.5], "O42": [7.09, 11.69, 4.84], "O44": [7.06, 11.08, 1.7], "O48": [1.0, 9.07, 9.16], "O49": [8.77, 3.09, 9.76], "O53": [12.26, 9.67, 0.94], "O54": [4.13, 9.32, 5.56], "O55": [3.01, 4.84, 8.58], "O57": [1.87, 0.69, 9.16], "O61": [6.62, 6.01, 0.33], "O62": [8.72, 8.75, 5.28], "O64": [1.39, 4.78, 1.94], "Te69": [3.57, 4.25, 10.31], "Te74": [4.02, 9.44, 7.42], "Te77": [5.69, 11.3, 11.08], "Te78": [6.47, 0.63, 6.29], "Te82": [1.01, 11.06, 0.55], "Te84": [3.02, 8.03, 0.7], "Te87": [3.35, 1.27, 8.26], "Te92": [2.82, 8.0, 4.56], "Te93": [0.96, 3.2, 0.98], "Te94": [0.53, 10.94, 7.71], "Te97": [1.81, 7.36, 9.28], "Te98": [1.43, 4.69, 3.93], "Ti102": [6.25, 10.91, 3.37]}}, {"charge": "−1", "unpaired_electrons": 1, "carriers": "on or beside the defect", "formation_energy_in_r2scan_ev": -4.16, "correction_included_in_hse06_ev": 0.15, "bonds_of_the_added_Ti": "O at 1.91, O at 1.92, O at 2.01, O at 2.13, O at 2.39 Å", "atoms_with_most_spin": [{"atom": "Ti102", "spin": 0.92}], "other_minima": [{"uncorrected_energy_over_this_in_hse06_ev": -0.16, "unpaired_electrons": 1, "carriers": "some trapped elsewhere in the film"}, {"uncorrected_energy_over_this_in_hse06_ev": 0.07, "unpaired_electrons": 1}], "unpaired_electrons_tried_in_either_method": [1], "starts": {"HSE06": 3, "r²SCAN": 15}, "largest_force_ev_per_angstrom": 0.036, "relaxed_positions_of_atoms_that_moved_over_0.15_angstrom": {"O2": [3.35, 7.78, 10.14], "O8": [7.16, 1.01, 10.36], "O11": [6.17, 2.42, 5.96], "O14": [8.09, 0.62, 7.08], "O16": [2.39, -0.49, 7.06], "O19": [4.45, 6.52, 12.25], "O20": [1.21, 10.99, 2.48], "O21": [1.72, 6.53, 3.57], "O24": [4.44, 11.72, 3.05], "O26": [6.34, 2.25, 3.2], "O27": [4.74, 11.54, 9.54], "O29": [2.24, 4.26, 10.87], "O30": [10.65, 7.29, 3.68], "O33": [11.65, 0.87, 2.52], "O34": [3.73, 8.39, 2.9], "O37": [4.66, 8.73, 0.2], "O38": [9.39, 0.29, 1.31], "O39": [6.61, 8.71, 3.86], "O40": [2.79, 1.96, 0.86], "O42": [6.7, 11.41, 4.96], "O44": [6.71, 10.78, 1.86], "O46": [5.13, 3.96, 1.22], "O52": [1.14, 2.31, 2.97], "O54": [4.18, 9.5, 5.35], "O57": [2.01, 0.99, 9.46], "O62": [8.94, 8.76, 5.23], "O64": [1.67, 4.55, 1.87], "Te71": [0.3, 0.6, 3.61], "Te76": [5.55, 5.69, 1.66], "Te78": [6.36, 0.63, 6.34], "Te79": [9.82, 0.86, 3.03], "Te80": [11.63, 6.65, 2.25], "Te83": [8.34, 7.98, 3.64], "Te84": [3.02, 7.98, 0.55], "Te85": [4.54, 2.01, 2.3], "Te90": [7.22, 3.52, 4.24], "Te91": [8.22, 10.13, 1.05], "Ti102": [5.62, 10.34, 3.64]}}, {"charge": "−2", "unpaired_electrons": 0, "carriers": "on or beside the defect", "lowest_of_the_charges_tried_at_fermi_levels": "above 2.53 eV", "formation_energy_in_r2scan_ev": -2.24, "correction_included_in_hse06_ev": 0.29, "bonds_of_the_added_Ti": "O at 1.80, O at 1.86, O at 1.86, O at 1.95, O at 2.25, Te at 2.98 Å", "other_minima": [{"uncorrected_energy_over_this_in_hse06_ev": -0.32, "unpaired_electrons": 0, "carriers": "some trapped elsewhere in the film"}, {"uncorrected_energy_over_this_in_hse06_ev": 0.85, "unpaired_electrons": 0, "carriers": "some trapped elsewhere in the film"}], "unpaired_electrons_tried_in_either_method": [0, 2], "starts": {"HSE06": 3, "r²SCAN": 18}, "largest_force_ev_per_angstrom": 0.028, "relaxed_positions_of_atoms_that_moved_over_0.15_angstrom": {"O2": [3.35, 7.5, 10.38], "O4": [8.28, 5.6, 5.54], "O6": [0.06, 9.61, 6.77], "O9": [11.49, 1.62, 4.84], "O11": [5.82, 2.29, 5.86], "O12": [9.83, 2.64, 2.57], "O14": [7.84, 0.49, 6.7], "O15": [9.81, 3.47, 6.24], "O16": [2.43, -0.66, 7.1], "O20": [1.55, 10.72, 2.69], "O21": [1.74, 6.64, 3.57], "O23": [5.23, 1.71, 0.49], "O24": [4.68, 11.8, 2.82], "O25": [7.76, 4.39, 2.83], "O26": [6.21, 2.12, 3.15], "O27": [4.59, 11.55, 9.59], "O28": [5.67, 8.18, 7.74], "O30": [10.03, 7.27, 3.62], "O31": [10.34, 7.52, 0.9], "O33": [12.23, 0.75, 2.47], "O34": [3.86, 8.27, 2.92], "O36": [2.85, 7.94, 7.69], "O39": [6.68, 9.75, 3.78], "O40": [2.68, 2.14, 0.79], "O41": [5.69, 5.46, 6.98], "O42": [8.09, 12.2, 3.72], "O44": [7.01, 11.11, 1.4], "O45": [7.33, 8.49, 0.93], "O46": [5.3, 3.96, 1.36], "O48": [1.17, 9.16, 9.42], "O49": [8.77, 3.06, 9.7], "O50": [11.82, 10.39, 4.7], "O51": [7.82, 6.76, 8.13], "O52": [1.26, 2.71, 3.0], "O53": [12.33, 9.48, 1.26], "O54": [4.19, 9.29, 5.66], "O57": [1.9, 0.9, 9.16], "O59": [2.36, 2.78, 7.22], "O60": [9.6, 11.56, 9.18], "O61": [6.73, 6.0, 0.33], "O63": [5.69, 4.57, 4.41], "O64": [1.47, 4.81, 1.74], "O65": [11.54, 7.36, 9.7], "O66": [12.83, 0.8, 6.96], "O67": [0.71, 7.46, 11.15], "Te69": [3.75, 4.46, 10.09], "Te71": [0.48, 0.46, 3.71], "Te73": [8.68, 10.58, 7.96], "Te74": [4.13, 9.33, 7.51], "Te75": [10.35, 2.14, 10.25], "Te77": [5.66, 11.34, 11.12], "Te78": [6.07, 0.41, 5.88], "Te80": [11.32, 6.82, 2.35], "Te82": [1.1, 10.88, 0.88], "Te83": [8.11, 8.39, 3.72], "Te85": [4.42, 2.16, 2.15], "Te87": [3.44, 1.33, 8.25], "Te89": [11.97, 8.71, 11.08], "Te90": [7.12, 3.31, 4.34], "Te92": [2.89, 7.97, 4.45], "Te93": [1.05, 3.04, 1.05], "Te94": [0.64, 11.05, 8.02], "Te97": [1.81, 7.36, 9.31], "Te98": [1.37, 4.7, 3.69], "Te99": [6.75, 6.95, 6.65], "Te100": [11.09, 9.21, 6.11], "Ti102": [6.46, 11.45, 3.23]}}]}